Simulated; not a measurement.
{"formula": "Cd2InPaO6", "space_group": "R3", "property": "orbital make-up of the electronic states", "method": {"name": "r²SCAN, with Löwdin's projections of the states", "program": "our DFT code", "known_error": "In our tests on 61 crystals, our DFT code and VASP agreed within 0.05 eV on a centre and 1 point on a share nine times in ten, but another choice of orbitals often changes a share by 10 to 60% of itself, and typically moves a centre by 0.1 eV, or by 0.3 for an early metal's d and 0.7 for a metal's p."}, "notes": ["Our DFT code projects the states on free atoms' orbitals, made orthogonal by Löwdin's method, and our own script averages over energy, so counts and shares are approximate.", "A shell's centre is the mean energy of the middle 80% of its filled states, over all its element's atoms, and its marks are the means around their 10% and 90% points. Its count includes its share of the bonds, so a formally empty shell has one too.", "What a shell has below the lowest energy that is counted, as in the 2s bands of N, O and F, is left out, so its count can be short.", "In our tests against measurement (in arXiv:1505.05245 and arXiv:2007.11150), r²SCAN put the d states of Zn and Cd 1.6 to 3.2 eV too high.", "Energies are from the valence-band top, and states are counted down to −12 eV, or −17 for Cd 4d and In 5s. A shell may have gaps between its marks, so its centre is a mean and needn't be a level. Weight in a distant band can pull a mark far out, and the centre too.", "In reality the 5f states of Pa are much changed by spin–orbit coupling and by correlation, which are left out, so their figures are only a rough guide.", "The shares of the highest filled and the lowest empty state are means over any states that are degenerate with them. Those within 0.3 eV can differ, since a flatter band nearby can outweigh that state.", "The d shell of Pa is wide enough to take in part of the neighbours' states, so its weight in the filled states can be too high.", "These states are calculated without spin–orbit coupling, which would split In 5p.", "The remaining notes are on the crystal's structure and ground state.", "Few compounds of Pa have been made, so a missing competing phase is likelier than usual.", "Where empty 5f levels set the gap, that in r²SCAN can be far narrower than a hybrid functional's, and we haven't tested it against measurement.", "With spin–orbit coupling a gap in r²SCAN is usually too narrow, so it needn't be nearer the real one than the gap without."], "caution": "Some of these results are doubtful; see the notes after them.", "values": {"filled_shells": {"Cd 4d": {"electrons_per_atom": 9.9, "centre_eV": -6.54, "lower_mark_eV": -6.8, "upper_mark_eV": -5.2}, "In 5s": {"electrons_per_atom": 0.6, "centre_eV": -4.81, "lower_mark_eV": -10.2, "upper_mark_eV": -3.4}, "In 5p": {"electrons_per_atom": 0.7, "centre_eV": -3.15, "lower_mark_eV": -5.0, "upper_mark_eV": -1.4}, "Pa 6d": {"electrons_per_atom": 1.7, "centre_eV": -3.18, "lower_mark_eV": -5.2, "upper_mark_eV": -1.5}, "Pa 5f": {"electrons_per_atom": 1.5, "centre_eV": -1.68, "lower_mark_eV": -3.6, "upper_mark_eV": -0.6}, "O 2p": {"electrons_per_atom": 4.9, "centre_eV": -1.94, "lower_mark_eV": -4.4, "upper_mark_eV": -0.5}}, "shares_within_0.3_eV_of_the_valence_band_top_percent": {"O 2p": 87, "Cd 4d": 4, "Pa 5f": 3, "the rest": 6}, "shares_within_0.3_eV_of_the_conduction_band_bottom_percent": {"O 2p": 10, "In 5s": 7, "Pa 5f": 4, "In 5p": 1, "the rest": 78}, "shares_of_the_highest_filled_state_percent": {"O 2p": 87, "Cd 4d": 4, "Pa 5f": 3, "the rest": 7}, "shares_of_the_lowest_empty_state_percent": {"O 2p": 10, "In 5s": 6, "In 5p": 1, "the rest": 82}}, "structure": {"cell": {"a": 5.678, "c": 14.945}, "sites": [["Cd", "3a", 0, 0, 0], ["Cd", "3a", 0, 0, 0.4992], ["In", "3a", 0, 0, 0.7191], ["Pa", "3a", 0, 0, 0.2185], ["O", "9b", 0.051, 0.6977, 0.2912], ["O", "9b", 0.0525, 0.3516, 0.7909]], "relaxed_in": "r²SCAN", "starting_structure": "a calculated one from the Alexandria database"}, "ground_state": {"method": "r²SCAN", "program": "our DFT code", "energy_above_hull_meV_per_atom": 52, "magnetic_order": "none"}, "notes_on_the_results": {"notes": ["The rest of the states lies in shells that aren't named, such as most elements' outer s, or in no orbital, as between the atoms. At the conduction-band bottom it is so large that the named shells are a poor description. Most metals' empty p shells aren't projected on, so their neighbours' counts and shares take in part of that weight."]}, "run_times": {"this_property": ["Our DFT code, r²SCAN single point with density of states (10 atoms, 6×6×6 k-mesh, 12×12×12 k-mesh for the density of states): 41 s on 16 vCPUs (Intel Xeon)."]}}